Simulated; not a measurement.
{"formula": "BaSc2P2", "space_group": "I4/mmm", "property": "Bader charges", "method": {"name": "r²SCAN+rVV10, with Bader's analysis of the density", "program": "our DFT code", "known_error": "In our tests on over 100 crystals, our DFT code's and VASP's mean charges of an element differed by 0.01 e in the median, and by about 0.3 e at most, in perchlorates, where our DFT code's match a calculation with all the electrons."}, "notes": ["A Bader charge is not an oxidation state: in a salt it's usually smaller, and in an alloy it also counts how the atoms share the space.", "Our own script averages the atoms' charges, and gives any maximum of the density on a bond between two like atoms of a non-metal or metalloid to those atoms.", "Electrons between the atoms, as in an electride, count as an atom's unless the density has a maximum there.", "The remaining notes are on the crystal's structure and ground state.", "r²SCAN+rVV10 can give a metal moments that are too large, or that the real one lacks, and can choose the wrong order."], "values": {"mean_charges_e": {"Ba": 1.31, "Sc": 1.42, "P": -2.07}, "mean_basin_volumes_Å3": {"Ba": 29.2, "Sc": 12.7, "P": 35.4}}, "structure": {"cell": {"a": 4.321, "c": 13.433}, "sites": [["Ba", "2a", 0, 0, 0], ["Sc", "4d", 0, 0.5, 0.25], ["P", "4e", 0, 0, 0.3626]], "relaxed_in": "r²SCAN+rVV10", "starting_structure": "a calculated one from the Alexandria database"}, "ground_state": {"method": "r²SCAN+rVV10", "program": "our DFT code", "energy_above_hull_meV_per_atom": 91, "magnetic_order": "antiferromagnetic"}, "run_times": {"this_property": ["Our DFT code, r²SCAN+rVV10 single point with Bader charges (10 atoms, 392 k-points, spin-polarised): 26 s on 16 vCPUs (Intel Xeon)."]}}